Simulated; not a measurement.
{"series": "The midpoint of the slip by 1/6[1 1 -2] on (1 1 1) in fcc Ni(1−x)Fe(x)", "what_changes": "the composition", "about": "These values are gathered from the members' own records, and the series may have further members that aren't given here. A pair of members is compared in the methods that have both. The methods disagree on it if two put it in opposite orders, each by more than any stated margin, and it's otherwise too close to tell if one is within that margin. Signs are counted likewise. A percentage is null where the mean size is within the margin. Agreement between methods doesn't show that they're right.", "quantities": [{"quantity": "the fault's energy, in mJ/m²", "methods_and_checks": ["The energy of slip hasn't been checked against measurements."], "members": [{"member": "x = 0"}, {"member": "x = 0.083"}, {"member": "x = 0.167"}, {"member": "x = 0.25"}, {"member": "x = 0.5"}]}]}